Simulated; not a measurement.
{"formula": "BaMo(PO4)2", "space_group": "P-3", "property": "refractive index and optical absorption", "method": {"name": "r²SCAN+U by independent particles, moved to HSE06's gap, without excitons, local fields, phonons or spin–orbit coupling", "program": "dft", "known_error": "We have no test on magnets, and in our tests on 54 other crystals with direct gaps over 1.2 eV, it missed the refractive index measured below the gap by 3% on average."}, "notes": ["In a magnet one shift for all transitions is crude, and those within an ion's own shell, which colour many such crystals, are missing.", "The onsets share the error of HSE06's gap. In our one test on a magnet of a 4d or 5d metal HSE06's gap was about 2 eV wider than the measured one, and in 44 magnetic insulators of 3d metals it missed by 0.7 eV on average.", "The remaining notes are on the crystal's structure and ground state.", "The gap in r²SCAN+U may be too narrow, but a U on Mo or W can also open a gap in a crystal that is really a metal.", "r²SCAN+U can choose the wrong magnetic order, or give one to a crystal that really has none."], "caution": "Some of these results are doubtful; see the notes after them.", "structure": {"cell": {"a": 4.908, "c": 7.824}, "sites": [["Ba", "1a", 0, 0, 0], ["Mo", "1b", 0, 0, 0.5], ["P", "2d", "1/3", "2/3", 0.2739], ["O", "2d", "1/3", "2/3", 0.0805], ["O", "6g", 0.0619, 0.3487, 0.339]], "relaxed_in": "r²SCAN+U (U = 2.7 eV on Mo)", "starting_structure": "a calculated one from the Alexandria database"}, "values": {"refractive_index_at_long_wavelengths": 1.85, "electronic_permittivity": 3.42, "refractive_index_at_589_nm": 1.97, "refractive_index_at_589_nm_by_polarisation": {"across c": 1.99, "along c": 1.92}, "birefringence_at_long_wavelengths": 0.016, "birefringence_at_589_nm": 0.07, "abbe_number": null, "onset_of_direct_absorption_at_1_per_μm_eV": 2.14, "onset_above_band_gap_eV": 0.2, "onset_of_direct_absorption_at_10_per_μm_eV": 3.53, "direct_absorption_at_589_nm_per_μm": 0, "efficiency_of_an_ideal_solar_cell_0.5_μm_thick_by_direct_absorption_percent": 10.0}, "ground_state": {"method": "r²SCAN+U", "program": "dft", "energy_above_hull_meV_per_atom": 6, "magnetic_order": "ferromagnetic", "kind_of_order_is_decided_in_this_method": false}, "notes_on_the_results": {"notes": ["Every transition is moved up by 0.38 eV, which makes the least direct gap 2.11 eV, as in HSE06. The band gap in HSE06 is 1.94 eV, and without phonons nothing is absorbed between the two.", "The transition across r²SCAN+U's least direct gap, at M, is forbidden or nearly so: its Kane energy 2|p|²/m is under 0.01 eV. No transition at that point up to 3.0 eV higher has a mean Kane energy of 1 eV.", "Some polarisation reaches 1 per μm at 2.13 eV, but from 2.62 to 3.24 eV none does, and only at 3.40 eV do they all. By axis, it is first reached at 2.13 eV across c and 3.40 eV along c. In between, the strongest absorption falls back to 0.00 per μm, at 2.83 eV.", "Up to 9 eV, the mean ε₂, smoothed by 0.1 eV, has 6 peaks, of which the lowest in energy and the most prominent are 0.29 at 2.5 eV, 1.7 at 3.8 eV, 1.4 at 5.0 eV and 2.4 at 7.7 eV.", "The mean index doesn't rise from 656 nm to 486, where it is 1.91 and 1.86, so it has no Abbe number.", "Sunlight (AM1.5G) offers 16.0 mA/cm² above the band gap of 1.94 eV, of which a film 500 nm thick on a mirror, with no reflection at its front, absorbs 6.7 by direct transitions. With only the radiative loss of a perfect absorber with that gap, a film's efficiency would be 10.0%.", "A weaker band lies below the main absorption, and the onset at 1 per μm may be either's.", "HSE06 can hold up moments and open a false gap in a compound of a 4d or 5d metal that is really a metal, as many ruthenates and molybdates are.", "The remaining notes are on the crystal's structure and ground state.", "The crystal lies 6 meV per atom above another structure of this formula, one from the Materials Project in space group P-1.", "The magnetic order is undecided, since the lowest states are too close to rank with confidence."]}, "run_times": {"this_property": ["HSE06 single point with band energies, 2 runs (12 atoms, 48 k-points, bands at 2 k-points, spin-polarised): 23 to 27 s each on 16 vCPUs (AMD EPYC).", "PBEsol+U single point, 2 runs (12 atoms, 18 k-points, spin-polarised): 6 to 7 s each on 4 vCPUs (AMD EPYC).", "PBEsol+U search for the lowest filling of the orbitals (12 atoms, 18 k-points, spin-polarised, light settings): 14 s on 4 vCPUs (AMD EPYC).", "r²SCAN+U single point with independent-particle optics (12 atoms, 288 k-points, 88 bands, k·p interpolation between the k-points, spin-polarised): 33 s on 16 vCPUs (AMD EPYC).", "r²SCAN+U single point with independent-particle optics (12 atoms, 288 k-points, 1 k-point for the optics, 28 empty bands, spin-polarised): 20 s on 16 vCPUs (AMD EPYC).", "Together these used 29 vCPU-minutes."]}}